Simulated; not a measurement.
{"formula": "Cd3ZnS4", "space_group": "P-43m", "property": "point defect", "of": {"defect": "Li on Cd's site"}, "method": {"name": "HSE06 supercell at one k-point, with the atoms held where r²SCAN left them after a search in PBEsol, and corrected for its size", "program": "VASP 6.6.1, with our DFT code for the band gap and the permittivities, and pydefect 0.10.1 for the correction", "known_error": "Only two deep acceptors' levels were checked, which were 0.06 and 0.13 eV deeper than measured; it binds localised holes less deeply than our study in r²SCAN, by up to 2 eV in the widest gaps."}, "notes": ["This Li has no valence electron left to give once the defect's charge is −1, so at +1 the further holes are on the host's atoms. Only the nearest neighbours are listed, so longer bonds may be left out.", "The remaining notes are on the crystal's structure and ground state.", "The gap in r²SCAN is typically 20 to 30% too narrow, by our tests."], "values": {"host_band_gap_eV": 2.33, "stable_charges": [1, -1], "transition_levels": [{"charges": "+1/-1", "above_valence_band_eV": 0.4, "below_conduction_band_eV": 1.93}]}, "structure": {"cell": {"a": 5.753}, "sites": [["Cd", "3c", 0, 0.5, 0.5], ["Zn", "1a", 0, 0, 0], ["S", "4e", 0.2365, 0.2365, 0.2365]], "relaxed_in": "r²SCAN", "starting_structure": "a calculated one from the Materials Project"}, "ground_state": {"method": "r²SCAN", "program": "our DFT code", "energy_above_hull_meV_per_atom": 13, "magnetic_order": "none"}, "notes_on_the_results": {"notes": ["Charges from +3 to −1 were calculated, in a supercell of 48 atoms whose images lie 10.0 Å apart. There, at one mean-value k-point, away from Γ, VASP relaxed 15 defect structures with PBEsol, and then, with r²SCAN, the best at each charge that the defect held. A relaxation stops, often at its first step in the second functional, once it is predicted to gain under 4 meV more in the first or 8 meV in the second, and that gain is counted. One that runs out of steps may have up to 50 meV left. The size correction (after Kumagai and Oba) uses a static permittivity of 9.1.", "VASP then ran HSE06 on four of the defect's structures and on the perfect cell, with the atoms held. Those are the states that were stable in r²SCAN or might become so, and the hybrid hasn't tested any other charge. The valence-band top is the perfect cell's highest level, moved by r²SCAN's step from its k-point to the true top, and the gap of 2.3 eV is HSE06's by our DFT code.", "As the Fermi level rises through the gap, the defect's charge goes from +1 to −1. (+1/−1) lies 0.40 eV above the valence-band top and 1.93 eV below the conduction-band bottom. It takes more than one electron at once (negative U), and there the charge 0 lies 0.39 eV higher.", "Counting from the valence-band top, the study from r²SCAN's energies, in the same gap, has (+1/0) at 0.23 eV; (0/−1) at 0.31 eV. That study's energy at a charge of 0 isn't plain r²SCAN's, whose self-interaction tends to spread a carrier. The trapped hole's energy is taken from its orbital, as calculated in the same structure without that carrier.", "At a charge of −1, it has 4 S at 2.45 Å, where Cd had 4 S at 2.54 Å. At a charge of +1, it has 4 S at 2.32 to 2.44 Å, where Cd had 4 S at 2.54 Å, and lies 0.4 Å off the site, and 2 S atoms have moved 1.0 Å off their sites, and two S have formed a bond of 2.12 Å.", "With self-interaction taken out, the study in r²SCAN traps a hole 0.31 eV from the valence-band top, at a charge of 0. Methods can differ by half an eV or more on such a carrier, even on one structure."]}, "run_times": {"this_property": ["Our DFT code, r²SCAN single point (8 atoms, 54 k-points): 11 s on 4 vCPUs (Intel Xeon).", "Our DFT code, HSE06 single point (8 atoms, 54 k-points): 15 s on 16 vCPUs (AMD EPYC).", "Our DFT code, r²SCAN single point with band energies (8 atoms, 5×5×5 k-mesh, bands at 4 k-points): 6 s on 4 vCPUs (AMD EPYC).", "Our DFT code, r²SCAN DFPT Γ-point phonons, permittivity and Born charges with their ground state (8 atoms, 5×5×5 k-mesh, further k-points of its own for the field's response): 21 s on 16 vCPUs (AMD EPYC).", "pydefect, finite-size charge corrections, 24 runs: 2 to 3 s each on 4 vCPUs, summing to 52 s.", "Its runs, timed or not, include those on the perfect crystal, and the semilocal search for the defect's structures."]}}